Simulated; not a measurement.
{"formula": "NaBaInS3", "space_group": "Cmcm", "property": "band gap", "method": {"name": "HSE06, without phonons or spin–orbit coupling, but for the values that name the coupling", "program": "dft", "known_error": "In our tests on 150 semiconductors to which it gave 1 to 4 eV, HSE06 missed the measured gap by 0.3 eV on average, and was up to about 1 eV too narrow in ionic ones."}, "notes": ["Coordinates of k are in the reciprocal axes of the conventional cell."], "structure": {"cell": {"a": 4.156, "b": 14.119, "c": 10.381}, "sites": [["Na", "4a", 0, 0, 0], ["Ba", "4c", 0, 0.256, 0.25], ["In", "4c", 0, 0.5352, 0.25], ["S", "4c", 0, 0.9303, 0.25], ["S", "8f", 0, 0.3593, 0.5668]], "relaxed_in": "r²SCAN+rVV10", "starting_structure": "a calculated one from the Alexandria database"}, "values": {"band_gap_eV": 2.61, "gap_type": "indirect", "valence_top_at": "Γ", "conduction_bottom_at": "zone-boundary point k = (0, 1, 0)", "least_direct_gap_eV": 2.67, "least_direct_gap_at": "Γ", "band_gap_with_spin_orbit_eV": 2.57}, "ground_state": {"method": "r²SCAN+rVV10", "program": "dft", "energy_above_hull_meV_per_atom": 72, "band_gap_eV": 2.03, "magnetic_order": "none"}, "notes_on_the_results": {"notes": ["The gap with spin–orbit coupling is HSE06's, less the 0.04 eV that the coupling takes from the gap in r²SCAN on this structure."]}, "run_times": {"this_property": ["HSE06 single point (12 atoms, 48 k-points): 14 s on 16 vCPUs (Intel Xeon).", "r²SCAN single point, 2 runs (12 atoms): 13 s (48 k-points) and 24 s (144 k-points) on 4 vCPUs (Intel Xeon).", "r²SCAN single point with band energies, 2 runs (12 atoms, 48 k-points): 15 s (bands at 13 k-points) and 27 s (bands at 52 k-points) on 4 vCPUs (Intel Xeon).", "r²SCAN+SOC single point with band energies (12 atoms, 48 k-points, with a search for the band edges over many further k-points): 15 s on 16 vCPUs (Intel Xeon).", "Together these used 13 vCPU-minutes.", "Of these, the runs added for a study of the band edges with spin–orbit coupling (methods run: r²SCAN, r²SCAN+SOC) used 9.3 vCPU-minutes.", "A calculation may also rest on runs that weren't added for it."]}}